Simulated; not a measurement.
{"formula": "Ac2MgCoO6", "space_group": "Fm-3m", "property": "band gap", "method": {"name": "HSE06, without phonons or spin–orbit coupling, but for the values that name the coupling", "program": "dft", "known_error": "In our tests on 44 magnetic insulators of 3d metals, HSE06 missed the measured gap, mostly an edge of absorption, by 0.7 eV on average, and was usually too wide."}, "notes": ["Whether the gap is direct is judged in the zone of the magnetic cell, which is twice as large as the crystal's primitive cell and folds its bands.", "Excitations within a partly filled d shell can absorb light far below this gap.", "That is with the moments along c, and is only an estimate, since a magnet's band edges may be other states in the two methods.", "The remaining notes are on the crystal's structure and ground state.", "r²SCAN+U can choose the wrong magnetic order, or give one to a crystal that really has none."], "structure": {"cell": {"a": 7.825}, "sites": [["Mg", "4a", 0, 0, 0], ["Co", "4b", 0.5, 0.5, 0.5], ["Ac", "8c", 0.25, 0.25, 0.25], ["O", "24e", 0.2597, 0, 0]], "relaxed_in": "r²SCAN+U (U = 2.3 eV on Co)", "starting_structure": "a calculated one from the Alexandria database"}, "values": {"band_gap_eV": 2.84, "gap_type": "direct", "least_direct_gap_eV": 2.84, "band_gap_with_spin_orbit_eV": 2.72, "sizes_of_the_largest_moments_within_atomic_spheres_μB": {"Co": 0.99}}, "ground_state": {"method": "r²SCAN+U", "program": "dft", "energy_above_hull_meV_per_atom": 0, "band_gap_eV": 1.82, "band_gap_with_spin_orbit_eV": 1.71, "magnetic_order": "antiferromagnetic"}, "notes_on_the_results": {"notes": ["The gap with spin–orbit coupling is HSE06's, less the 0.12 eV that the coupling takes from the gap in r²SCAN+U on this structure."]}, "run_times": {"this_property": ["HSE06 single point (20 atoms, 32 k-points, spin-polarised): 90 s on 16 vCPUs (Intel Xeon)."]}}